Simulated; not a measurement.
{"formula": "Ba6SbI5", "space_group": "C2/m", "property": "plasma frequency and Fermi velocity", "method": {"name": "r²SCAN+rVV10", "program": "The DFT code and BoltzTraP2 26.3.1", "known_error": "In our tests on 28 metals, its plasma frequencies missed the measured ones by 13% in the median and were mostly too high, most of all in the magnets Fe and FeSn, at 1.7 and 2.6 times the measured."}, "notes": ["BoltzTraP2 interpolated the bands from 6931 irreducible k-points. The sums over the Fermi surface are at 300 K, without spin–orbit coupling. The plasma frequency is Drude's, unscreened. All electrons are taken to have one mean free path λ, which isn't calculated. Correlations that make electrons heavier are left out."], "structure": {"cell": {"a": 8.537, "b": 14.745, "c": 8.519, "beta": 109.32}, "sites": [["Ba", "4i", 0.2397, 0, 0.7544], ["Ba", "8j", 0.2409, 0.1615, 0.2402], ["Sb", "2a", 0, 0, 0], ["I", "2d", 0, 0.5, 0.5], ["I", "4g", 0, 0.3345, 0], ["I", "4h", 0, 0.1709, 0.5]], "relaxed_in": "r²SCAN+rVV10", "starting_structure": "a calculated one from the Alexandria database"}, "values": {"plasma_frequency_eV": 3.59, "rms_fermi_velocity_1e5_m_per_s": 6.27, "resistivity_times_mean_free_path_1e-16_ohm_m2": 25.1, "lowest_plasma_frequency_eV": 3.54, "highest_plasma_frequency_eV": 3.67, "resistivity_times_mean_free_path_along_best_axis_1e-16_ohm_m2": 24.1, "resistivity_times_mean_free_path_along_worst_axis_1e-16_ohm_m2": 26.0}, "ground_state": {"method": "r²SCAN+rVV10", "program": "dft", "energy_above_hull_meV_per_atom": 0, "magnetic_order": "none"}, "notes_on_the_results": {"notes": ["The plasma frequency is 3.67 eV at 2° from the normal to the bc plane, 3.55 along b and 3.54 at 2° from c, with a root mean square of 3.59. On their own k-mesh, these sums have 0.53 states per eV and atom at the Fermi level.", "The resistivity times λ is 24.1 × 10⁻¹⁶ Ω m² at 9° from the normal to the bc plane, 25.1 along b and 26.0 at 9° from c, with a harmonic mean of 25.1."]}, "run_times": {"this_property": ["r²SCAN+rVV10 single point with band energies, 13 runs (12 atoms, 96 k-points): from 25 s (bands at 366 k-points) to 4.0 min (bands at 2,663 k-points) on 16 vCPUs, summing to 21 min.", "BoltzTraP2, band interpolation and Boltzmann transport, 5 runs (12 atoms, 6 bands): from 4 s (52 irreducible k-points) to 39 s (2,663 irreducible k-points) on 4 vCPUs (AMD EPYC), summing to 58 s.", "BoltzTraP2, band interpolation and Boltzmann transport (12 atoms, 6 bands, 6,931 irreducible k-points): 1.9 min on 32 vCPUs (AMD EPYC).", "Together these used 6.6 vCPU-hours."]}}